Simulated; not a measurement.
{"formula": "NaAg5F8", "space_group": "C2", "property": "band gap", "method": {"name": "HSE06, without phonons or spin–orbit coupling", "program": "dft", "known_error": "We have no test on such magnets, and in our tests on 44 magnetic insulators of 3d metals HSE06 missed the measured gap by 0.7 eV on average."}, "notes": ["Coordinates of k are in the reciprocal axes of the conventional cell.", "The remaining notes are on the crystal's structure and ground state.", "r²SCAN can choose the wrong magnetic order, or give one to a crystal that really has none."], "caution": "The crystal's structure or ground state is in some doubt; see the notes after the results.", "structure": {"cell": {"a": 9.962, "b": 6.89, "c": 6.957, "beta": 129.02}, "sites": [["Na", "2a", 0, 0, 0], ["Ag", "2b", 0, 0.1627, 0.5], ["Ag", "4c", 0.1368, 0.5803, 0.8944], ["Ag", "4c", 0.241, 0.8415, 0.5693], ["F", "4c", 0.0655, 0.2744, 0.8646], ["F", "4c", 0.0822, 0.8821, 0.7763], ["F", "4c", 0.1624, 0.6443, 0.219], ["F", "4c", 0.1987, 0.5282, 0.6561]], "relaxed_in": "r²SCAN", "starting_structure": "a calculated one from the Alexandria database"}, "values": {"band_gap_eV": 1.58, "gap_type": "indirect", "valence_top_at": "Γ", "conduction_bottom_at": "zone-boundary point k = (1, 0, 0)", "least_direct_gap_eV": 1.69, "least_direct_gap_at": "zone-boundary point k = (1, 0, 0)", "sizes_of_the_largest_moments_within_atomic_spheres_μB": {"Ag": 0.58, "F": 0.1}}, "ground_state": {"method": "r²SCAN", "program": "dft", "energy_above_hull_meV_per_atom": 12, "band_gap_eV": 0.48, "magnetic_order": "antiferromagnetic", "kind_of_order_is_decided_in_this_method": false}, "notes_on_the_results": {"notes": ["The remaining notes are on the crystal's structure and ground state.", "The crystal's relaxation began in space group I-4 with 14 atoms in the primitive cell, and didn't keep that symmetry.", "The magnetic order is undecided, since a start with parallel spins from this structure ends lower.", "Against the structure on which the magnetic orders were first compared, the lowest one's relaxation strains the crystal by up to 8.9% and shifts atoms by up to 0.32 Å.", "Relaxed from the crystal's structure, a start with parallel spins ends as low or lower, so the magnetic order is in doubt."]}, "run_times": {"this_property": ["HSE06 single point with band energies (14 atoms, 45 k-points, bands at 8 k-points, spin-polarised): 92 s on 16 vCPUs (Intel Xeon)."]}}